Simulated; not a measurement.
{"formula": "Ni2WSe4", "space_group": "I-42m", "property": "lattice thermal conductivity", "of": {"temperature_K": 600}, "method": {"name": "the phonons' Boltzmann equation with three-phonon, four-phonon and isotope scattering but none by electrons or spins, and wave-like tunnelling between branches, on forces from r²SCAN+rVV10", "program": "The DFT code, phono3py 4.13 and FourPhonon 1.3, with our own scripts for the force constants", "known_error": "In our test on six metals, against the lattice's part in published calculations that have the electrons' scattering, three came within 15% and three were about 2 to 4 times too high, and four carbides and nitrides that we checked for their high values were 4 to 9 times too high."}, "notes": ["The crystal is taken as perfectly ordered, and any mixing of its elements on one kind of site, as in a solid solution, would usually lower the conductivity, and greatly if their masses differ widely.", "The conductivity is a mean over directions, for the perfect lattice as it is at 0 K, whether or not that survives to this temperature.", "The force constants were fitted to the forces in 72 randomly displaced supercells, without the long-range forces of Born charges, which need a gap.", "Across weak bonds the value is the least sure: in three layered crystals, other random supercells moved it by 11 to 24%, and the ratio of the best direction to the worst by up to 37%.", "The forces are those of the antiferromagnetic state that was calculated, at 0 K. Heat that the spins carry is left out, and so is their scattering of phonons. That scattering would lower the lattice's part, above all where the spins are disordered.", "The strongest bonds set the cubic forces' share, which says little of a loosely held atom.", "The carriers' medians are weighted by the heat that each mode carries, and that of the free path needn't be the product of the other two. These medians follow whichever modes still carry the heat, so more scattering can raise them.", "The carriers' speed along a direction is only its part that way, and the figures that name no direction are of the mean.", "Branches are counted from the lowest at each wavevector.", "The phonons' mesh has 1,694 wavevectors, and a listed mode's share of the heat is that of all its equivalent wavevectors together. The modes nearest Γ also stand for the longer waves that the mesh misses, so their shares, and those of the lowest frequencies, depend on the mesh. The four-phonon rates are sampled at random, so the lifetime and share of a mode that is scattered mostly that way can be far off.", "Tunnelling between branches is in the conductivity, and is left out of the shares of the heat and of the medians.", "The heat capacity and the diffusivity too are the vibrations' alone.", "The supercells' electrons are smeared by 0.2 eV, which weakens any anomaly that comes from the Fermi surface.", "Wavevectors q are in the reciprocal axes of the conventional cell.", "The values leave out spin–orbit coupling.", "The remaining notes are on the crystal's structure and ground state.", "Without a U, r²SCAN+rVV10 can turn an insulating sulfide or selenide with moments into a metal, as r²SCAN did GaV₄S₈ in our tests, though most such metals had no gap in HSE06 either.", "r²SCAN+rVV10 can give a metal moments that are too large, or that the real one lacks, and can choose the wrong order."], "caution": "Some of these results are doubtful; see the notes after them.", "structure": {"cell": {"a": 5.47, "c": 10.568}, "sites": [["Ni", "4c", 0, 0.5, 0], ["W", "2a", 0, 0, 0], ["Se", "8i", 0.2471, 0.2471, 0.374]], "relaxed_in": "r²SCAN+rVV10", "starting_structure": "a calculated one from the Alexandria database"}, "values": {"conductivity_W_per_m_K": 1.6, "conductivity_by_axis_W_per_m_K": {"a": 2.2, "b": 2.2, "c": 0.48}, "isotopically_pure_conductivity_W_per_m_K": 1.7, "conductivity_in_100_nm_grains_W_per_m_K": 1.3, "conductivity_by_axis_within_one_100_nm_grain_W_per_m_K": {"a": 1.8, "b": 1.8, "c": 0.34}, "frequency_below_which_heat_is_carried_in_100_nm_grains_cm-1": {"50%": 43, "90%": 111}, "percent_of_heat_by_the_lowest_three_branches_in_100_nm_grains": 66, "lattice_thermal_diffusivity_mm2_per_s": 0.91, "isochoric_heat_capacity_MJ_per_m3_K": 1.8, "heat_carriers": {"median_free_path_nm": 15, "median_speed_km_per_s": 1.6, "median_lifetime_ps": 8.0, "percent_of_heat_capacity_that_carries_half_the_heat": 1.7}, "heat_carriers_along_the_best_direction": {"median_speed_km_per_s": 1.2, "median_lifetime_ps": 7.1, "percent_of_heat_capacity_that_carries_half_the_heat": 1.2}, "heat_carriers_along_the_worst_direction": {"median_speed_km_per_s": 1.0, "median_lifetime_ps": 16, "percent_of_heat_capacity_that_carries_half_the_heat": 0.23}, "frequency_below_which_heat_is_carried_cm-1": {"50%": 40, "90%": 98}, "percent_of_heat_by_frequency_cm-1": {"0 to 20": 13, "20 to 40": 37, "40 to 60": 26, "60 to 80": 11, "80 to 100": 3, "100 to 120": 3, "120 to 140": 2, "over 140": 5}, "percent_of_heat_by_branch": {"1": 14, "2": 27, "3": 31, "4": 5, "5": 7, "6": 4, "7 to 21": 12}, "modes_that_carry_the_most_heat": [{"branch": 3, "at": "q = (1/11, 0, 1/7)", "equivalent_wavevectors": 8, "frequency_cm-1": 22, "speed_km_per_s": 3.5, "lifetime_ps": 22, "percent_of_heat": 3.4}, {"branch": 3, "at": "q = (1/11, 0, 0)", "equivalent_wavevectors": 4, "frequency_cm-1": 21, "speed_km_per_s": 3.7, "lifetime_ps": 26, "percent_of_heat": 2.9}, {"branch": 2, "at": "q = (1/11, 0, 0)", "equivalent_wavevectors": 4, "frequency_cm-1": 9, "speed_km_per_s": 1.6, "lifetime_ps": 100, "percent_of_heat": 2.1}, {"branch": 3, "at": "q = (2/11, 1/11, 1/7)", "equivalent_wavevectors": 16, "frequency_cm-1": 43, "speed_km_per_s": 3.1, "lifetime_ps": 10, "percent_of_heat": 1.9}, {"branch": 3, "at": "q = (1/11, 1/11, 1/7)", "equivalent_wavevectors": 8, "frequency_cm-1": 27, "speed_km_per_s": 3.0, "lifetime_ps": 16, "percent_of_heat": 1.7}, {"branch": 2, "at": "q = (2/11, 1/11, 1/7)", "equivalent_wavevectors": 16, "frequency_cm-1": 27, "speed_km_per_s": 2.4, "lifetime_ps": 15, "percent_of_heat": 1.7}, {"branch": 2, "at": "q = (1/11, 1/11, 1/7)", "equivalent_wavevectors": 8, "frequency_cm-1": 20, "speed_km_per_s": 2.3, "lifetime_ps": 26, "percent_of_heat": 1.6}, {"branch": 3, "at": "q = (0, 0, 1/7)", "equivalent_wavevectors": 2, "frequency_cm-1": 9, "speed_km_per_s": 2.0, "lifetime_ps": 120, "percent_of_heat": 1.6}], "heat_capacity_weighted_anharmonic_linewidth_percent_of_frequency": 3.4, "that_linewidth_without_four_phonon_scattering_percent": 1.9, "cubic_forces_at_classical_thermal_displacements_percent_of_harmonic": 26, "four_phonon_percent_of_heat_carrying_phonons_scattering": 25, "tunnelling_percent_of_conductivity": 7}, "ground_state": {"method": "r²SCAN+rVV10", "program": "dft", "energy_above_hull_meV_per_atom": 133, "magnetic_order": "antiferromagnetic"}, "notes_on_the_results": {"notes": ["Its phonons live so long that scattering by electrons, which is left out, may well dominate. So the conductivity may be several times too high, and fall too fast with temperature.", "In r²SCAN+rVV10 the crystal has no gap, or one of under 0.1 eV. Heat that electrons carry, which is most of a good metal's, is left out, and so is their scattering of phonons. In our test, InAs, InSb and black phosphorus, whose calculated gaps are under 0.1 eV, came within 13% of their measured conductivities. Cu, TiC and θ-TaN came within 15% of the lattice's part in published calculations that have that scattering, but W was 4 times as high. Al was about 2 to 3.5 times as high as published even without it. TiN, HfN, TaC and NbC, which were checked for their high values, were 4 to 9 times as high as published lattice parts.", "The conductivity would be 41% higher without four-phonon scattering, and 1% lower in the relaxation-time approximation.", "Our own correction for the longest sound waves, which phono3py's mesh samples poorly, gives 8% of the conductivity.", "The grains' walls are taken to scatter every phonon. The conductivity in grains includes 0.12 W/(m K) of tunnelling, which was calculated again with the walls' scattering added to the modes' widths. The values by axis within one grain include tunnelling.", "Tunnelling isn't calculated again for the mean values without four-phonon scattering and with one isotope of each element, but is held at 0.12 W/(m K).", "By the fitted force constants, the lowest optical mode at Γ is 76 cm⁻¹, with 53% of its kinetic energy on Ni and 47% on Se; and the lowest mode of the waves that double the cell, at the zone-boundary point q = (0, 0, 1), is 28 cm⁻¹, moving the atoms mostly perpendicular to c, with 50% of its kinetic energy on Se, 31% on W and 19% on Ni. Under 40 cm⁻¹ the fit can be off by tens of cm⁻¹, and can hide a weak instability. A mode can be low because its atoms are heavy, so these shares needn't show which atom is held most loosely.", "A separate calculation of its harmonic spectrum, by frozen waves, found no imaginary mode at its own wavevectors."]}, "run_times": {"this_property": ["Drawing of randomly displaced supercells: 1 s on 4 vCPUs (AMD EPYC).", "r²SCAN+rVV10 single point, 76 runs (spin-polarised): from 36 s (42 atoms, 16 k-points) to 9.4 min (70 atoms, 24 k-points) on 16 vCPUs, summing to 3.9 h.", "phono3py and FourPhonon, phonon Boltzmann transport with three-phonon scattering and randomly sampled four-phonon processes, after a fit of force constants to given forces (7 atoms, 1,694 three-phonon q-points): 3.9 min on 16 vCPUs (AMD EPYC).", "Together these used 64 vCPU-hours."]}}